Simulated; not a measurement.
{"formula": "AgInSn2Br6", "space_group": "R3", "property": "relaxed structure and formation energy", "method": {"name": "r²SCAN+rVV10", "program": "dft"}, "notes": ["A learned potential took the relaxation's first steps, and DFT finished it. No distortion of lower symmetry was looked for, except any that an order of spins or orbitals brings, so the crystal may be unstable against one.", "The values with spin–orbit coupling rest on a further run, with no atom moved. All the others leave it out.", "The hull is built from a list of measured and predicted phases of these elements, in the same method. Most of those were relaxed by a learned potential and then loosely by DFT, which in a few left the potential's cell as it was.", "In our tests the cohesive energies of 22 transition metals missed by 0.4 eV per atom on average, and a compound carries its elements' errors in proportion.", "A label such as Sn1 counts that element's sites, in the structure's order.", "Our list of phases has no other structure of this formula, so none was compared.", "r²SCAN+rVV10 puts Cu's and Ag's filled d levels too high, so such a compound's gap is typically 1 to 2 eV too narrow, and can close.", "With spin–orbit coupling a gap in r²SCAN+rVV10 is usually too narrow, so it needn't be nearer the real one than the gap without."], "caution": "Some of these results are doubtful; see the notes after them.", "values": {"formation_energy_eV_per_atom": -0.676, "energy_above_hull_meV_per_atom": 101, "cohesive_energy_eV_per_atom": 2.84, "band_gap_eV": 2.04, "gap_is_direct": true, "least_direct_gap_eV": 2.04, "density_g_per_cm3": 4.72, "volume_Å3_per_atom": 33.09, "magnetic_order": "none", "formation_energy_with_spin_orbit_eV_per_atom": -0.667, "band_gap_with_spin_orbit_eV": 1.92, "least_direct_gap_with_spin_orbit_eV": 1.94, "dimensions_of_bonding": 3, "is_polar": true, "nearest_neighbours_Å": {"Sn–Br": 2.76, "Ag–Br": 2.86, "In–Br": 3.14}, "neighbours": {"Ag": "6 Br (3 at 2.86 and 3 at 2.87 Å) [AgBr₆ octahedron]", "In": "6 Br (3 at 3.14 and 3 at 3.45 Å) [InBr₆ octahedron, angles 86 to 95°]", "Sn1": "6 Br (3 at 2.76 and 3 at 3.33 Å) [SnBr₃ trigonal pyramid]", "Sn2": "6 Br (3 at 2.79 and 3 at 3.22 Å)", "Br1": "2 Sn at 2.76 and 3.22 Å, 1 Ag at 2.87 Å and 1 In at 3.45 Å", "Br2": "2 Sn at 2.79 and 3.33 Å, 1 Ag at 2.86 Å and 1 In at 3.14 Å"}, "shortest_distances_of_other_pairs_Å": {"In–Sn": 3.88, "Ag–Sn": 3.94}, "lowest_mixture_of_other_formulas": [{"formula": "SnBr2", "space_group": "Pnma", "share_of_atoms": 0.514, "formation_energy_eV_per_atom": -0.832, "structure_is_from": "the Materials Project"}, {"formula": "InBr3", "space_group": "C2/m", "share_of_atoms": 0.343, "formation_energy_eV_per_atom": -1.007, "structure_is_from": "the Materials Project"}, {"formula": "Ag7In", "space_group": "Fm-3m", "share_of_atoms": 0.114, "formation_energy_eV_per_atom": -0.036, "structure_is_from": "Alexandria"}, {"formula": "Sn", "share_of_atoms": 0.029}], "energy_above_that_mixture_meV_per_atom": 101}, "structure": {"cell": {"a": 7.33, "c": 21.33}, "sites": [["Ag", "3a", 0, 0, 0], ["In", "3a", 0, 0, 0.4858], ["Sn", "3a", 0, 0, 0.1845], ["Sn", "3a", 0, 0, 0.6677], ["Br", "9b", 0.0349, 0.3301, 0.9194], ["Br", "9b", 0.0278, 0.7002, 0.7413]], "relaxed_in": "r²SCAN+rVV10", "before_relaxation": {"source": "a calculated one from the Alexandria database", "space_group": "R3", "cell": {"a": 7.595, "c": 21.065}, "sites": [["Ag", "3a", 0, 0, 0], ["In", "3a", 0, 0, 0.4915], ["Sn", "3a", 0, 0, 0.1962], ["Sn", "3a", 0, 0, 0.6876], ["Br", "9b", 0.0047, 0.3372, 0.9343], ["Br", "9b", 0.0621, 0.7139, 0.7603]]}}, "notes_on_the_results": {"notes": ["The crystal's relaxation moved far from the starting structure.", "Through its 6 Br, Ag shares a face with 1 Sn, edges with 3 Sn, and corners with 6 In and 3 Sn. Through its 6 Br, In shares a face with 1 Sn, edges with 3 Sn, and corners with 6 Ag and 3 Sn. Through its 6 Br, Sn1 shares a face with 1 Ag, edges with 3 In, and corners with 3 Ag and 6 Sn (Sn–Br–Sn 125 to 140°). Through its 6 Br, Sn2 shares a face with 1 In, edges with 3 Ag, and corners with 3 In and 6 Sn (Sn–Br–Sn 125 to 140°).", "The formation energy is relative to fcc Ag, fcc In, grey Sn and solid Br₂.", "No moments survive from a start with parallel spins.", "The band gap is direct, at Γ."], "on_the_method": {"known_error": "On compounds with a large volume per atom in our tests, it missed measured formation enthalpies by 0.06 eV per atom and volumes by 1.7% on average. Its competing phases and elements may have used any of our builds. Put on one zero, their energies agreed within 0.13 meV per atom in nine of ten, but about one magnetic run in fifty ended in another state."}}, "run_times": {"relaxation_and_ground_state": ["The learned potential PET-MAD, first guess at the structure, which DFT may not use (10 atoms): 10 s on 4 vCPUs (AMD EPYC).", "r²SCAN+rVV10 single point, 2 runs (10 atoms): 11 s (25 k-points) and 12 s (3×3×3 k-mesh, spin-polarised) on 4 vCPUs (Intel Xeon).", "r²SCAN+rVV10 relaxation (10 atoms, 3×3×3 k-mesh, 10 steps): 28 s on 4 vCPUs (Intel Xeon).", "r²SCAN+rVV10 relaxation (10 atoms, 5×5×5 k-mesh, 2 steps): 13 s on 16 vCPUs (AMD EPYC).", "r²SCAN+rVV10 single point with band energies (10 atoms, 32 k-points, bands at 50 k-points): 11 s on 16 vCPUs (Intel Xeon).", "r²SCAN+rVV10 single point with band energies, 2 runs (10 atoms, 32 k-points): 13 s (bands at 18 k-points) and 17 s (bands at 15 k-points) on 4 vCPUs (Intel Xeon).", "r²SCAN+rVV10+SOC single point with band energies, 2 runs (10 atoms, 25 k-points): 16 s (with a search for the band edges over many further k-points) and 19 s (bands at 9 k-points) on 16 vCPUs (Intel Xeon).", "Together these used 22 vCPU-minutes."]}}